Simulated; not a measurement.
{"material": "amorphous SiO₂/largely crystalline HfO₂ with an oxide layer of 75% Be and 25% Mg", "family": "dipole layers between amorphous silica and largely crystalline hafnia", "design": {"dopant": "Be", "codopant": "Mg", "share": 25}, "added_cations_1e14_per_cm2": {"Be": 5.44, "Mg": 1.81}, "method": "Learned potentials made this structure. NEP89 quenched the two films, and PET-MAD relaxed them, and then, with every mass set to 25 u, melted the middle of the stack at 5000 K, held it at 3200 K for 4.5 ps, cooled it to 1400 K in 9 ps and then to 100 K, and relaxed it. r²SCAN at 500 eV (PAW, Γ point, dipole correction) then relaxed it for up to 12 steps, towards 0.12 eV/Å. Atoms tagged 0 stayed where the potentials put them, and those tagged 2 moved as one body. The undoped stacks' and crystalline oxides' values were calculated beforehand in the DFT code, with the same PAW files. A threshold shift is the vacuum step of a blank, which is the same stack with a layer of HfO₂, less this stack's.", "check_against_measurements": "This method missed its check: for six elements, differences between mean shifts were 0.32 V off, where 0.25 was allowed and predicting no change gives 0.44. That supports a large change's direction, and not its size. The other quantities are unchecked. No measured shift was compared for Be.", "limits": "There is no silicon channel, gate metal or fixed charge, and the layer was put at the interface by hand. The potentials have no explicit long-range electrostatics. PET-MAD's energies favour large dipoles more than r²SCAN's do, so it probably exaggerates differences between layers. The slab's free faces can set its gap. The melt's height is fixed by an assumed volume for each oxide, which the added thickness mostly repeats.", "note": "This is one small glass. Its step scatters from glass to glass by 0.6 to 1.2 V, depending on the layer, so only the mean of many is a prediction. A state's shares are as the DFT code divides it among the atoms, and another division would give other shares.", "zero_of_the_shifts": "The blank only adds HfO₂ to HfO₂, which should shift nothing, yet its vacuum step lies 0.26 ± 0.05 V from that of the stack with no layer, for an unknown cause. So the zero of these shifts is unsure by about that much, and those from the blank were mostly more negative than the measured ones.", "threshold_shift_of_all_cells_V": {"mean": 0.016, "standard_error": 0.08, "cells": 127, "mean_from_the_stack_with_no_layer": 0.277}, "r2SCAN": {"vacuum_step_hafnia_less_silica_eV": -1.09, "slab_gap_eV": 3.973, "highest_filled_state_shares": {"Si": 0.0, "O": 0.94, "Hf": 0.03, "Be": 0.03, "Mg": 0.0}, "lowest_empty_state_shares": {"Si": 0.0, "O": 0.39, "Hf": 0.61, "Be": 0.0, "Mg": 0.0}, "threshold_shift_V": -0.932, "largest_force_left_eV_per_angstrom": 0.062, "dopants": {"Be": {"effective_coordination_number": 3.33, "oxygen_bond_angstrom": 1.594, "share_of_its_oxygens_on_Si": 0.38, "share_of_its_oxygens_on_Hf": 0.62}, "Mg": {"effective_coordination_number": 3.81, "oxygen_bond_angstrom": 2.014, "share_of_its_oxygens_on_Si": 0.62, "share_of_its_oxygens_on_Hf": 0.62}}, "Si_O_Si_bridges": 42, "oxygens_on_one_Si": 12, "O_O_bonds": 0}, "structure_from_the_learned_potentials": {"cell_angstrom": [10.5, 10.5, 28.0], "elements": "Si O Si O Si O Si Si O O O Si O Si O O O Si O O O O Si O Si O O O O Si O O O O O O Si Si Si Si Si O O O O O Si O O O O O O O O O Si O O O Si Si O O O Si O Si O O Si Si O O Hf Hf O O Hf O Hf O O O O Hf Hf O Hf O Hf O O Hf O O O O O Hf O Hf O O O O Hf O O O O Hf O O Hf O O Hf Hf O O Hf O Hf Hf O Hf O O O Hf O O O Hf O O O O O O Hf Hf O Be O Be O Mg O O O O Be O Be Be O Be Mg", "tags": "0101000011111101111111011001100100101110100001111000001000010100110100101212211221211221122211122111212111112212111122111222121212212212221212221111111111111111", "positions_angstrom": [[3.743, 9.258, 7.384], [5.6, 3.078, 11.084], [0.996, 9.025, 6.543], [3.855, 1.204, 10.66], [5.669, 6.847, 7.55], [3.729, 0.395, 7.598], [1.188, 6.043, 6.223], [9.689, 3.949, 5.992], [7.075, 5.062, 18.302], [2.073, 1.111, 12.542], [7.356, 6.797, 13.547], [8.734, 1.157, 9.416], [1.126, 7.674, 10.482], [1.334, 3.505, 10.757], [6.398, 7.084, 8.975], [9.783, 6.606, 17.165], [3.06, 3.106, 14.033], [8.117, 3.014, 15.723], [0.538, 4.599, 9.896], [8.8, 10.391, 10.445], [5.897, 4.741, 12.925], [0.337, 3.394, 12.067], [3.985, 4.706, 6.345], [0.178, 9.521, 12.16], [2.617, 4.245, 15.118], [5.349, 4.508, 5.419], [6.988, 3.467, 7.252], [9.069, 2.469, 10.288], [1.069, 4.345, 15.506], [10.188, 5.199, 8.658], [9.614, 4.097, 7.619], [6.101, 5.751, 15.376], [8.946, 6.193, 8.942], [3.477, 3.138, 6.583], [3.062, 3.782, 10.924], [4.702, 2.614, 8.665], [6.703, 4.124, 11.675], [8.329, 7.619, 12.577], [4.304, 2.674, 10.236], [4.295, 1.884, 7.28], [9.367, 2.686, 11.871], [2.595, 9.152, 6.235], [4.532, 5.652, 7.595], [8.241, 4.316, 5.286], [0.747, 9.041, 8.153], [1.448, 2.04, 10.111], [0.722, 7.984, 12.069], [7.876, 7.532, 11.02], [9.897, 7.133, 12.564], [8.18, 1.117, 6.248], [0.695, 7.567, 5.876], [9.844, 1.242, 8.258], [0.072, 10.287, 6.054], [0.232, 5.026, 5.406], [1.855, 10.067, 10.324], [2.716, 5.594, 5.82], [6.854, 4.629, 6.101], [5.634, 1.477, 6.468], [7.288, 1.22, 8.659], [9.3, 1.246, 12.618], [9.772, 1.103, 6.606], [9.259, 10.249, 12.016], [5.046, 8.304, 7.048], [3.22, 8.6, 8.777], [7.081, 5.09, 10.454], [7.611, 6.48, 9.838], [6.85, 6.189, 6.611], [1.725, 8.77, 9.424], [0.929, 5.877, 7.834], [10.278, 2.436, 5.808], [2.283, 0.917, 11.005], [7.044, 1.832, 7.163], [9.29, 9.897, 16.932], [3.064, 3.083, 20.701], [2.909, 9.956, 18.673], [1.815, 6.575, 22.287], [5.918, 4.829, 22.711], [9.508, 8.413, 19.061], [2.733, 7.482, 14.854], [0.668, 4.826, 22.714], [1.816, 3.077, 22.287], [3.695, 1.282, 19.181], [8.313, 3.076, 20.701], [7.042, 8.247, 18.372], [9.51, 4.78, 19.065], [9.727, 8.325, 21.183], [7.065, 3.078, 22.288], [1.174, 10.419, 17.757], [3.117, 3.056, 18.393], [0.671, 8.326, 22.708], [4.478, 8.329, 21.183], [5.592, 10.079, 20.898], [3.527, 4.208, 16.492], [5.481, 4.856, 17.0], [1.851, 4.955, 18.687], [0.67, 1.328, 22.71], [8.312, 6.58, 20.701], [9.343, 1.378, 18.894], [8.008, 4.176, 14.692], [5.513, 8.59, 16.938], [3.111, 4.831, 22.659], [8.342, 6.678, 18.61], [0.341, 6.574, 20.898], [6.8, 1.531, 18.849], [4.271, 8.403, 19.072], [3.1, 5.547, 14.234], [7.998, 10.17, 18.56], [4.716, 6.687, 17.324], [0.343, 3.078, 20.897], [3.062, 10.077, 20.7], [1.93, 6.748, 16.693], [9.728, 4.825, 21.184], [1.747, 8.172, 18.779], [4.379, 4.663, 18.943], [10.431, 1.323, 16.861], [1.379, 8.938, 15.488], [8.362, 1.331, 22.659], [1.814, 10.076, 22.284], [0.423, 8.435, 17.294], [1.272, 2.704, 17.68], [6.572, 10.499, 17.008], [9.728, 1.328, 21.183], [5.92, 1.327, 22.713], [7.064, 6.578, 22.286], [8.044, 3.138, 18.651], [3.112, 8.328, 22.658], [3.071, 6.592, 18.528], [3.112, 1.329, 22.652], [9.307, 3.324, 16.913], [8.359, 4.829, 22.656], [4.478, 4.829, 21.184], [6.807, 3.01, 16.773], [8.363, 8.328, 22.659], [8.312, 10.079, 20.702], [0.421, 4.808, 17.342], [5.591, 3.078, 20.899], [3.062, 6.578, 20.701], [5.92, 8.33, 22.71], [6.987, 8.375, 15.592], [0.339, 10.076, 20.897], [4.511, 1.929, 16.984], [4.48, 1.328, 21.182], [7.066, 10.078, 22.288], [5.591, 6.58, 20.896], [6.97, 5.226, 14.155], [1.984, 7.737, 13.01], [1.733, 10.416, 15.102], [8.264, 9.27, 12.917], [3.965, 4.404, 12.825], [8.074, 3.542, 12.272], [8.506, 1.482, 15.45], [3.944, 9.881, 16.948], [3.149, 0.554, 14.87], [5.979, 1.478, 17.442], [0.725, 1.039, 15.167], [3.919, 0.754, 16.157], [2.649, 1.603, 13.854], [4.629, 7.963, 14.983], [6.247, 7.288, 14.754], [7.922, 10.08, 15.453]]}, "structure_after_r2SCAN": {"cell_angstrom": [10.5, 10.5, 28.0], "elements": "Si O Si O Si O Si Si O O O Si O Si O O O Si O O O O Si O Si O O O O Si O O O O O O Si Si Si Si Si O O O O O Si O O O O O O O O O Si O O O Si Si O O O Si O Si O O Si Si O O Hf Hf O O Hf O Hf O O O O Hf Hf O Hf O Hf O O Hf O O O O O Hf O Hf O O O O Hf O O O O Hf O O Hf O O Hf Hf O O Hf O Hf Hf O Hf O O O Hf O O O Hf O O O O O O Hf Hf O Be O Be O Mg O O O O Be O Be Be O Be Mg", "tags": "0101000011111101111111011001100100101110100001111000001000010100110100101212211221211221122211122111212111112212111122111222121212212212221212221111111111111111", "positions_angstrom": [[3.743, 9.258, 7.384], [5.573, 3.153, 11.082], [0.996, 9.025, 6.543], [3.853, 1.249, 10.678], [5.669, 6.847, 7.55], [3.729, 0.395, 7.598], [1.188, 6.043, 6.223], [9.689, 3.949, 5.992], [7.042, 5.31, 18.291], [2.063, 1.186, 12.56], [7.296, 6.938, 13.539], [8.732, 1.191, 9.415], [1.12, 7.704, 10.495], [1.314, 3.513, 10.765], [6.398, 7.084, 8.975], [9.742, 6.86, 17.171], [2.962, 3.266, 14.034], [8.116, 3.258, 15.718], [0.533, 4.604, 9.891], [8.808, 10.424, 10.426], [5.874, 4.824, 12.939], [0.3, 3.436, 12.064], [3.985, 4.706, 6.345], [0.175, 9.578, 12.129], [2.558, 4.423, 15.117], [5.349, 4.508, 5.419], [6.988, 3.467, 7.252], [9.041, 2.51, 10.289], [1.011, 4.552, 15.496], [10.188, 5.199, 8.658], [9.614, 4.097, 7.619], [6.041, 5.941, 15.364], [8.946, 6.193, 8.942], [3.477, 3.138, 6.583], [3.031, 3.813, 10.905], [4.702, 2.614, 8.665], [6.682, 4.166, 11.711], [8.309, 7.698, 12.565], [4.289, 2.716, 10.239], [4.295, 1.884, 7.28], [9.336, 2.718, 11.878], [2.595, 9.152, 6.235], [4.532, 5.652, 7.595], [8.241, 4.316, 5.286], [0.747, 9.041, 8.153], [1.419, 2.042, 10.128], [0.7, 8.038, 12.073], [7.892, 7.575, 11.0], [9.876, 7.2, 12.592], [8.18, 1.117, 6.248], [0.695, 7.567, 5.876], [9.844, 1.242, 8.258], [0.072, 10.287, 6.054], [0.232, 5.026, 5.406], [1.904, 10.087, 10.334], [2.716, 5.594, 5.82], [6.854, 4.629, 6.101], [5.634, 1.477, 6.468], [7.288, 1.22, 8.659], [9.301, 1.277, 12.614], [9.772, 1.103, 6.606], [9.255, 10.295, 11.994], [5.046, 8.304, 7.048], [3.22, 8.6, 8.777], [7.121, 5.12, 10.5], [7.622, 6.499, 9.846], [6.85, 6.189, 6.611], [1.73, 8.793, 9.435], [0.929, 5.877, 7.834], [10.278, 2.436, 5.808], [2.286, 0.947, 11.031], [7.044, 1.832, 7.163], [9.271, 10.126, 16.924], [3.021, 3.33, 20.703], [2.878, 10.192, 18.678], [1.772, 6.822, 22.289], [5.875, 5.077, 22.713], [9.469, 8.666, 19.063], [2.705, 7.641, 14.874], [0.626, 5.073, 22.716], [1.773, 3.324, 22.289], [3.659, 1.521, 19.176], [8.27, 3.324, 20.704], [7.011, 8.487, 18.363], [9.481, 5.029, 19.061], [9.684, 8.572, 21.185], [7.022, 3.325, 22.29], [1.154, 10.66, 17.744], [3.073, 3.294, 18.406], [0.628, 8.573, 22.71], [4.435, 8.576, 21.185], [5.549, 10.326, 20.9], [3.472, 4.419, 16.491], [5.44, 5.056, 16.998], [1.816, 5.185, 18.715], [0.628, 1.575, 22.712], [8.269, 6.828, 20.703], [9.321, 1.616, 18.873], [8.013, 4.412, 14.676], [5.485, 8.808, 16.936], [3.068, 5.078, 22.661], [8.302, 6.916, 18.613], [0.298, 6.821, 20.9], [6.783, 1.783, 18.845], [4.227, 8.633, 19.078], [3.081, 5.708, 14.235], [7.98, 10.416, 18.565], [4.688, 6.906, 17.33], [0.3, 3.325, 20.899], [3.019, 10.324, 20.702], [1.881, 6.909, 16.705], [9.685, 5.073, 21.186], [1.717, 8.404, 18.756], [4.344, 4.9, 18.938], [10.422, 1.568, 16.848], [1.389, 9.131, 15.509], [8.319, 1.578, 22.661], [1.771, 10.323, 22.286], [0.381, 8.667, 17.3], [1.244, 2.949, 17.678], [6.551, 10.736, 17.007], [9.685, 1.575, 21.186], [5.877, 1.575, 22.715], [7.021, 6.826, 22.288], [8.03, 3.387, 18.646], [3.07, 8.575, 22.66], [3.043, 6.817, 18.535], [3.069, 1.577, 22.654], [9.295, 3.576, 16.906], [8.316, 5.076, 22.658], [4.435, 5.076, 21.186], [6.802, 3.256, 16.757], [8.32, 8.575, 22.661], [8.269, 10.326, 20.704], [0.412, 5.078, 17.34], [5.549, 3.325, 20.901], [3.02, 6.825, 20.703], [5.878, 8.578, 22.712], [6.945, 8.592, 15.568], [0.296, 10.324, 20.9], [4.514, 2.178, 16.981], [4.437, 1.575, 21.184], [7.023, 10.325, 22.29], [5.548, 6.827, 20.898], [6.919, 5.4, 14.156], [1.96, 7.835, 13.024], [1.759, 10.608, 15.173], [8.245, 9.339, 12.872], [3.927, 4.537, 12.838], [8.013, 3.508, 12.318], [8.507, 1.721, 15.454], [3.944, 10.122, 16.974], [3.16, 0.749, 14.896], [5.969, 1.716, 17.442], [0.764, 1.256, 15.171], [3.934, 0.989, 16.172], [2.539, 1.756, 13.893], [4.587, 8.146, 14.981], [6.202, 7.48, 14.756], [7.875, 10.317, 15.481]]}, "run_times": ["melt and quench of 2 cells with the learned potential PET-MAD, 64 runs (160 atoms): 1,995 to 9,053 s each on 4 vCPUs (AMD EPYC, Intel Xeon).", "r²SCAN relaxation, 128 runs (160 atoms): 138 to 1,126 s each on 16 vCPUs (AMD EPYC, Intel Xeon).", "HSE06 single point, 4 runs (160 atoms): 583 to 738 s each on 16 vCPUs (Intel Xeon)."]}